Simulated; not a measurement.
{"formula": "Li4P2O7", "space_group": "P2_1/c", "property": "orbital make-up of the electronic states", "method": {"name": "r²SCAN, with Löwdin's projections of the states", "program": "our DFT code", "known_error": "In our tests on 61 crystals, our DFT code and VASP agreed within 0.05 eV on a centre and 1 point on a share nine times in ten, but another choice of orbitals often changes a share by 10 to 60% of itself, and typically moves a centre by 0.1 eV, or by 0.3 for an early metal's d and 0.7 for a metal's p."}, "notes": ["Our DFT code projects the states on free atoms' orbitals, made orthogonal by Löwdin's method, and our own script averages over energy, so counts and shares are approximate.", "A shell's centre is the mean energy of the middle 80% of its filled states, over all its element's atoms, and its marks are the means around their 10% and 90% points. Its count includes its share of the bonds, so a formally empty shell has one too.", "What a shell has below the lowest energy that is counted, as in the 2s bands of N, O and F, is left out, so its count can be short.", "Energies are from the valence-band top, and states are counted down to −12 eV. A shell may have gaps between its marks, so its centre is a mean and needn't be a level. Weight in a distant band can pull a mark far out, and the centre too.", "The shares of the highest filled and the lowest empty state are means over any states that are degenerate with them. Those within 0.3 eV can differ, since a flatter band nearby can outweigh that state.", "The remaining notes are on the crystal's structure and ground state.", "The gap in r²SCAN is typically 20 to 30% too narrow, by our tests."], "caution": "Some of these results are doubtful; see the notes after them.", "structure": {"cell": {"a": 5.172, "b": 13.865, "c": 9.413, "beta": 123.2}, "sites": [["Li", "4e", 0.1002, 0.1075, 0.4318], ["Li", "4e", 0.1447, 0.718, 0.9481], ["Li", "4e", 0.2573, 0.1745, 0.9532], ["Li", "4e", 0.2618, 0.5582, 0.4401], ["P", "4e", 0.4352, 0.0519, 0.2637], ["P", "4e", 0.4426, 0.6667, 0.7619], ["O", "4e", 0.1382, 0.0692, 0.255], ["O", "4e", 0.1444, 0.6886, 0.7488], ["O", "4e", 0.2796, 0.2214, 0.596], ["O", "4e", 0.2956, 0.6124, 0.1071], ["O", "4e", 0.3863, 0.0533, 0.088], ["O", "4e", 0.4083, 0.6705, 0.5904], ["O", "4e", 0.4495, 0.0574, 0.6642]], "relaxed_in": "r²SCAN", "starting_structure": "a measured one from the Crystallography Open Database"}, "values": {"filled_shells": {"P 3p": {"electrons_per_atom": 1.1, "centre_eV": -4.66, "lower_mark_eV": -8.1, "upper_mark_eV": -2.2}, "O 2p": {"electrons_per_atom": 5.1, "centre_eV": -2.33, "lower_mark_eV": -5.7, "upper_mark_eV": -0.3}}, "shares_within_0.3_eV_of_the_valence_band_top_percent": {"O 2p": 98, "the rest": 1}, "shares_within_0.3_eV_of_the_conduction_band_bottom_percent": {"O 2p": 3, "the rest": 97}, "shares_of_the_highest_filled_state_percent": {"O 2p": 99, "the rest": 1}, "shares_of_the_lowest_empty_state_percent": {"O 2p": 1, "the rest": 99}}, "ground_state": {"method": "r²SCAN", "program": "our DFT code", "energy_above_hull_meV_per_atom": 0, "magnetic_order": "none"}, "notes_on_the_results": {"notes": ["The rest of the states lies in shells that aren't named, such as most elements' outer s, or in no orbital, as between the atoms. At the conduction-band bottom it is so large that the named shells are a poor description. Most metals' empty p shells aren't projected on, so their neighbours' counts and shares take in part of that weight."]}, "run_times": {"this_property": ["Our DFT code, r²SCAN single point with density of states (52 atoms, 60 k-points, 308-point k-mesh for the density of states): 3.0 min on 16 vCPUs (Intel Xeon)."]}}